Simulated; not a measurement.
{"formula": "LiReF6", "space_group": "R-3", "property": "magnetic ordering temperature, exchange couplings and magnons", "method": {"name": "r²SCAN fit to collinear orders' energies, with a classical Monte Carlo", "program": "The DFT code and UppASD 6.0.2", "known_error": "On insulators in our tests, it came within a quarter of the measured ordering temperature for 8 of 17, and was mostly too high."}, "notes": ["These values belong to the calculated collinear order, which may well not be the real one, and another order would have others.", "The couplings are from the energies of collinear orders, with the relaxed crystal held. 18 runs were made, in cells of up to 32 atoms. The k-meshes have 48 to 108 points.", "The Curie–Weiss temperature is much rougher than an ordering temperature, and can have the wrong sign where couplings compete.", "A coupling's neighbours are the number of such pairs that an atom of its first site has, on average.", "With the same couplings, quantum spins S would have mean-field and Curie–Weiss temperatures (S + 1)/S times as large as these classical ones.", "The values leave out spin–orbit coupling.", "The remaining notes are on the crystal's structure and ground state.", "With spin–orbit coupling a gap in r²SCAN is usually too narrow, so it needn't be nearer the real one than the gap without.", "The magnetic orders were compared without spin–orbit coupling, which is strong on Re, and can change which is lowest.", "r²SCAN can choose the wrong magnetic order, or give one to a crystal that really has none."], "caution": "The crystal's structure or ground state is in some doubt; see the notes after the results.", "structure": {"cell": {"a": 5.045, "c": 13.748}, "sites": [["Li", "3a", 0, 0, 0], ["Re", "3b", 0, 0, 0.5], ["F", "18f", 0.0135, 0.3868, 0.2483]], "relaxed_in": "r²SCAN", "starting_structure": "a calculated one, made by putting other elements into a structure from the Materials Project or the Crystallography Open Database and relaxing it with the learned potential PET-OMat"}, "values": {"curie_temperature_K": 6.4, "mean_field_temperature_K": 9.4, "curie_weiss_temperature_K": 9.4, "model_keeps_the_order": true, "magnon_bandwidth_meV": 5.5, "spin_wave_stiffness_meV_Å2": 7.8, "exchange_stiffness_pJ_per_m": 0.06, "mean_spins_with_what_they_induce_μB": {"Re": 2.0}, "chief_couplings": [{"pair": "Re–Re", "distance_Å": 5.04, "neighbours": 6, "J_meV": -0.05}, {"pair": "Re–Re", "distance_Å": 5.43, "neighbours": 6, "J_meV": 0.46}, {"pair": "Re–Re", "distance_Å": 8.74, "neighbours": 6, "J_meV": 0.0}, {"pair": "Re–Re", "distance_Å": 8.97, "neighbours": 6, "J_meV": 0.0}]}, "ground_state": {"method": "r²SCAN", "program": "dft", "energy_above_hull_meV_per_atom": 0, "magnetic_order": "ferromagnetic", "kind_of_order_is_decided_in_this_method": false}, "notes_on_the_results": {"notes": ["They are fitted to E = −Σ J e·e over pairs of unit vectors, so a positive J favours parallel spins. There are 6 couplings, out to 9.0 Å, which take in those of longer bonds. Of the couplings, 2 are too small to tell from none, and taken as none. The fit misses the energies by 0.00 meV per spin, where those energies span 2.7 meV per spin.", "All of one atom's couplings add up to: Re +2.44 meV.", "In the model this order is stable against every small turn, so no spiral, canting or other order lies lower.", "The magnons are from linear spin-wave theory without anisotropy. Their stiffness is the geometric mean of three principal values that run from 4.0 to 29 meV Å².", "The remaining notes are on the crystal's structure and ground state.", "The magnetic order is undecided, since the lowest states are too close to rank with confidence.", "Without a U, the gap in r²SCAN of a compound with moments on an open d shell can be several times too narrow."]}, "run_times": {"this_property": ["r²SCAN single point, 2 runs (16 atoms, 108 k-points, spin-polarised): 9 to 11 s each on 4 vCPUs (AMD EPYC).", "r²SCAN single point, 16 runs (spin-polarised): from 7 s (16 atoms, 90 k-points) to 22 s (32 atoms, 60 k-points) on 16 vCPUs, summing to 3.9 min.", "UppASD, classical Heisenberg Monte Carlo temperature scan with the model's ground state and spin waves (1 spin and 12 couplings per cell, supercells of some thousands of spins): 20 s on 16 vCPUs (AMD EPYC).", "Together these used 69 vCPU-minutes."]}}